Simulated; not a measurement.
{"property": "core-level binding energies and their shifts (XPS)", "surface": "bare Cu(111)", "species": "What this step leaves on the surface.", "step": "Dissociative adsorption, on bare Cu(111): AlHMe₂ monomer dissociates at its bond to H", "equation": "AlHMe₂ → AlMe₂* + H*", "notation": "A star marks what is bound to the surface. Me is methyl. AlHMe₂ arrives as a monomer. Such compounds can form dimers or chains, and the energies leave out what it takes to part those.", "molecules": ["AlHMe₂, hydridodimethylaluminium (DMAH)"], "structure_from": "r²SCAN+rVV10 in our DFT code relaxed it, after a search with a learned potential. In that functional the step's energy is -1.87 eV, where a negative one is downhill. That doesn't show that the step occurs, and the product may have lower forms.", "series": ["Core levels after a step on several surfaces: AlHMe₂ monomer dissociates at its bond to H, changing the surface"], "slab": "The slab was cut from the bulk crystal, with 4 atomic layers. The lowest 2 are held at the bulk's places. Here its cell has 64 Cu, Al, 7 H and 2 C in all, on 0.88 nm², which makes 1.14 of the added species per nm².", "definition": "A binding energy is the energy that takes one electron out of that atom's core shell, with the other electrons relaxed and the nuclei held, as in the main line of an X-ray photoelectron spectrum (XPS). It counts from the Fermi level. For a shift from a gas, the clean face's work function is added. A shift is this line less the other, so that a positive one is a higher binding energy. Its initial-state part is the change in the depth of the shell's Kohn–Sham level without a hole, and its final-state part is the rest, which is negative where the hole is better screened. Satellites, multiplets and vibrations are left out.", "method": "Plane-wave PAW DFT in VASP 6.6.1, in r²SCAN, RPBE and PBEsol, all on that one structure, with a cutoff of 450 eV, real-space projectors, Gaussian smearing of 0.15 eV, a shifted 4×4 mesh, and the Coulomb kernel cut off across the vacuum. The PAW files are Cu, Al_GW, H and C. Each energy is the difference of two self-consistent total energies, with and without the hole (ΔSCF). The hole is spherical and has no spin, and the rest of the core is frozen. The runs have no spin. The electron goes to the Fermi level. Our own classical correction, for a charge and its mirror image with the calculated dipole, takes out the repulsion of the hole's periodic images. Charges are Bader's, from critic2, and count the hole's own. They're only a rough guide to a shift, since a hole makes its atom's basin swell, and the border between two atoms of one element moves easily. So a species' gain of Bader electrons overstates what the hole draws from the slab, most of all where its atom is bonded to the surface. A bond here is a distance within about 0.4 Å of the sum of two covalent radii. For H that is 0.3 Å, so a line's fragment may be named without an H that bridges to the surface.", "scale": "The calculation gives only differences, so each functional is made to match one measured line of each element, which no shift depends on: Al 2p3/2 at 72.7 eV from the Fermi level in aluminium (as given by Preobrajenski et al., 2021); C 1s at 290.84 eV in CH4 gas (as given by Wang and Chong, 2025); Cu 2p3/2 at 932.7 eV from the Fermi level in copper (as given by the X-Ray Data Booklet).", "known_errors": "Our lab check was on faces of metals, clean and with atoms or small molecules. r²SCAN missed 19 measured shifts of the substrate's own top atoms by 0.07 eV on average, or 20% of their mean size (RPBE by 0.06 eV and PBEsol by 0.06 eV), and by 0.1 at most, and had the right sign in 15 of the 15 of 0.2 eV or more. It missed 34 binding energies by 0.20 eV on average, or 0.05% (RPBE by 0.26 eV and PBEsol by 0.27 eV), and by 0.7 at most. In a change of those from one species or surface to another it missed by 0.29 eV, or 23% of the changes' mean size. That met our own marks. It had no case like this one, with such a species on this sort of substrate, so these values' errors may be larger. The scale of Al is set in a metallic crystal, and carries over to other materials less well. On such scales r²SCAN's binding energies of gases were off from measurements by -0.1 to +0.1 eV for Sn, -1.2 to -0.3 eV for Ti, -1.1 to -0.3 eV for Cr, +0.3 to +0.4 eV for Fe and +0.2 to +0.9 eV for Co (at most 0.3%), and no other element was tested. A distance between such a line and another element's has that error too, and shifts between like compounds should be surer. On the molecules by which we chose the PAW files, r²SCAN's shifts differed on average from those of all-electron PySCF, whose whole core relaxes, by 0.15 eV for Al (6%; 6 molecules; 0.09 eV in the final-state part alone), 0.05 eV for C (1%; 10 molecules; 0.03 eV in the final-state part alone) and 0.09 eV for Cu (16%; 3 molecules; 0.10 eV in the final-state part alone). In tests on Al, Cu or Ru, a line moved by 0.02 eV on average and 0.07 at most with the holes twice as far apart, at the same coverage (6 holes, in PBEsol); by 0.01 eV on average and 0.02 at most with a finer k-mesh (6 holes, in PBEsol); by 0.04 eV on average and 0.14 at most with a cutoff of 600 eV and exact projectors (6 holes, in r²SCAN). At the top of a tall species the holes' distance moved one by 0.11 eV. No thicker slab of a metal was tested. No shift of a surface species from a free molecule was checked against measurements, and such a one also has the error of the face's vacuum level. The lines are for this coverage, and include the field of the species in the other cells. In three PBEsol tests outside metals, a quarter of the coverage moved a line by 0.14 to 0.37 eV, or 14 to 27% of the species' change to the vacuum level. A line also depends on its structure: bonds 0.02 Å shorter moved one molecule's Hf 4f by 0.22 eV.", "substrate": {"about": "Its own lines are of a hole in a supercell of 64 atoms of the bulk crystal, at the slab's calculated lattice. The scales' crystals have lattices of their own, so even a pure metal's line can differ a little from the one that sets its scale.", "binding_energy_eV": {"Cu 2p3/2": {"r²SCAN": 932.8, "RPBE": 932.81, "PBEsol": 932.81}}, "clean_face's_work_function_eV": {"r²SCAN": 4.85, "RPBE": 4.61, "PBEsol": 4.92}, "work_function_with_the_species_in_r²SCAN_eV": 4.63}, "lines": [{"line": "Al 2p3/2", "atom": "Al1", "which_is": "Al in C2H6Al, bonded to 2 C, and to 3 Cu of the surface", "atoms_like_it_with_itself": 1, "bond_lengths_ang": {"C": [1.97, 1.97], "surface Cu": [2.5, 2.63, 2.64]}, "height_over_the_clean_face's_outermost_heavy_atom_ang": 2.2, "binding_energy_eV": {"r²SCAN": 72.46, "RPBE": 72.52, "PBEsol": 72.5}, "shifts": [{"from": "free AlHMe2's Al bonded to H and 2 C", "eV": {"r²SCAN": -2.49, "RPBE": -2.62, "PBEsol": -2.35}, "initial-state_part_in_r²SCAN_eV": 0.78, "final-state_part_in_r²SCAN_eV": -3.27}], "in_r²SCAN": {"bader_charge_without_and_with_the_hole_e": [2.02, 1.3], "species'_gain_of_bader_electrons_with_the_hole": 1.38, "correction_for_the_hole's_images_already_included_eV": -0.02}}, {"line": "C 1s", "atom": "C2", "which_is": "C in C2H6Al, bonded to 3 H and Al", "atoms_like_it_with_itself": 2, "bond_lengths_ang": {"H": [1.09, 1.09, 1.09], "Al": [1.97]}, "height_over_the_clean_face's_outermost_heavy_atom_ang": 3.3, "binding_energy_eV": {"r²SCAN": 283.01, "RPBE": 283.11, "PBEsol": 283.08}, "shifts": [{"from": "free AlHMe2's C bonded to 3 H and Al", "eV": {"r²SCAN": -1.8, "RPBE": -1.93, "PBEsol": -1.75}, "initial-state_part_in_r²SCAN_eV": 0.42, "final-state_part_in_r²SCAN_eV": -2.22}], "in_r²SCAN": {"bader_charge_without_and_with_the_hole_e": [-0.75, -1.38], "species'_gain_of_bader_electrons_with_the_hole": 0.51, "range_of_the_like_atoms'_initial-state_shifts_from_this_one_eV": [0.0, 0.1], "correction_for_the_hole's_images_already_included_eV": -0.15}}, {"line": "Cu 2p3/2", "atom": "Cu3", "which_is": "surface Cu bonded to H and 9 Cu, and to Al of the species", "atoms_like_it_with_itself": 1, "bond_lengths_ang": {"H": [1.72], "Cu": "2.51 to 2.58", "species Al": [2.63]}, "height_over_the_clean_face's_outermost_heavy_atom_ang": 0.1, "binding_energy_eV": {"r²SCAN": 933.0, "RPBE": 933.01, "PBEsol": 933.02}, "shifts": [{"from": "the substrate's own line", "eV": {"r²SCAN": 0.2, "RPBE": 0.2, "PBEsol": 0.21}, "initial-state_part_in_r²SCAN_eV": 0.25, "final-state_part_in_r²SCAN_eV": -0.05}], "in_r²SCAN": {"bader_charge_without_and_with_the_hole_e": [-0.1, 0.41], "correction_for_the_hole's_images_already_included_eV": 0.0}}, {"line": "Cu 2p3/2", "atom": "Cu4", "which_is": "surface Cu bonded to H and 9 Cu", "atoms_like_it_with_itself": 2, "bond_lengths_ang": {"H": [1.76], "Cu": "2.51 to 2.56"}, "height_over_the_clean_face's_outermost_heavy_atom_ang": 0.0, "binding_energy_eV": {"r²SCAN": 932.69, "RPBE": 932.7, "PBEsol": 932.7}, "shifts": [{"from": "the substrate's own line", "eV": {"r²SCAN": -0.12, "RPBE": -0.11, "PBEsol": -0.11}, "initial-state_part_in_r²SCAN_eV": -0.19, "final-state_part_in_r²SCAN_eV": 0.07}], "in_r²SCAN": {"bader_charge_without_and_with_the_hole_e": [0.07, 0.56], "range_of_the_like_atoms'_initial-state_shifts_from_this_one_eV": [0.0, 0.07], "correction_for_the_hole's_images_already_included_eV": 0.0}}, {"line": "Cu 2p3/2", "atom": "Cu5", "which_is": "surface Cu bonded to 9 Cu, and to Al of the species", "atoms_like_it_with_itself": 2, "bond_lengths_ang": {"Cu": "2.49 to 2.56", "species Al": [2.64]}, "height_over_the_clean_face's_outermost_heavy_atom_ang": 0.0, "binding_energy_eV": {"r²SCAN": 932.69, "RPBE": 932.69, "PBEsol": 932.69}, "shifts": [{"from": "the substrate's own line", "eV": {"r²SCAN": -0.12, "RPBE": -0.12, "PBEsol": -0.12}, "initial-state_part_in_r²SCAN_eV": -0.2, "final-state_part_in_r²SCAN_eV": 0.08}], "in_r²SCAN": {"bader_charge_without_and_with_the_hole_e": [-0.06, 0.45], "range_of_the_like_atoms'_initial-state_shifts_from_this_one_eV": [0.0, 0.34], "correction_for_the_hole's_images_already_included_eV": 0.0}}], "agreement_of_the_functionals": {"shifts_whose_sign_they_agree_on": 5, "shifts_whose_sign_they_disagree_on": 0, "their_mean_span": "0.09 eV, or 10% of the shifts' mean size"}, "clean_face's_top_atoms'_binding_energies_in_r²SCAN_eV": ["Cu bonded to 9 Cu, 0.0 Å deep: 932.48", "Cu bonded to 12 Cu, 2.0 Å deep: 932.77"], "structure": {"about": "In Å, with z along the outward normal. The atoms with lines are numbered, and the rest of the species and the slab's nearest atoms follow.", "cell_ang": [[10.07, 0.0, 0.0], [-5.035, 8.721, 0.0], [0.0, 0.0, 21.0]], "atoms": ["Al1 0.00 0.00 0.00", "C2 1.23 1.04 1.12", "Cu3 1.28 -0.96 -2.09", "Cu4 0.05 -3.15 -2.11", "Cu5 -1.24 -0.93 -2.13", "H 2.28 0.88 0.84", "H 1.11 0.77 2.18", "H 1.04 2.11 1.02", "C -1.33 -1.09 0.96", "H -1.98 -0.41 1.52", "H -1.97 -1.75 0.37", "H -0.80 -1.72 1.68", "H 1.32 -2.41 -1.15", "Cu -2.48 1.23 -2.14", "Cu -2.48 -0.23 -4.20", "Cu 0.03 1.21 -2.18", "Cu -3.75 -0.96 -2.18", "Cu 2.55 -3.14 -2.12", "Cu 0.04 -4.59 -4.19", "Cu -1.21 -2.41 -4.17", "Cu -1.23 -5.32 -2.16", "Cu 1.29 -5.34 -2.16", "Cu 0.04 -0.25 -4.21", "Cu -2.48 -3.14 -2.18", "Cu 2.55 1.22 -2.16", "Cu 2.54 -0.24 -4.18", "Cu 3.83 -0.95 -2.17", "Cu 1.30 -2.41 -4.22", "Cu -3.74 -5.32 -2.17", "Cu -1.22 1.95 -4.21", "Cu 2.55 -4.59 -4.19", "Cu -3.74 -2.41 -4.20", "Cu -2.48 -4.60 -4.20", "Cu 3.80 -2.42 -4.19"]}, "run_times": ["the ground state of a slab in VASP, in PBEsol and then RPBE and then r²SCAN (74 atoms): 2,145 s on 16 vCPUs (AMD EPYC).", "a core hole of a slab in VASP, in PBEsol and then RPBE and then r²SCAN, 5 runs (74 atoms): 1,633 to 2,261 s each on 16 vCPUs (AMD EPYC, Intel Xeon)."]}